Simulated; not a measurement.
{"formula": "Ba2Mn2OSe2F2", "space_group": "I4/mmm", "property": "barrier to an ion's migration", "of": {"ion": "F", "charge": -1, "mechanism": "interstitial", "path": "the easiest that leads in all three directions"}, "method": {"name": "r²SCAN in a supercell, on paths from nudged elastic bands in the learned potential PET-OMat", "program": "The DFT code, with UPET 0.3.1 and ASE 3.30 for the paths", "known_error": "For insulators' own interstitials we have compared only four barriers with measurements, and plain r²SCAN was 0.2 to 0.4 eV too low for F in three fluorites, and 0.06 for Ag in AgBr; the highest of those barriers is about 1.0 eV; none of those tests was on a magnet."}, "notes": ["The barrier is the least energy, above the lowest form of one isolated interstitial, at which the hops that were found join into one network in three directions. The energy to make the interstitial, its binding to other defects, and zero-point motion are left out.", "The supercell has 81 atoms and repeats every 12.7 Å, with the crystal's lattice held. The interstitial is made by adding F⁻, against a uniform background charge, so no polaron goes with it.", "The potential's own figures, the hops' lengths and the size corrections come from structures that the learned potential PET-OMat relaxed and DFT didn't. The potential was trained on PBE, and has no notion of charge.", "Each energy has its own size correction, for the strain between the defect and its periodic copies, which the potential finds in a cell of 324 atoms.", "The search follows a limited number of forms and hops, and can miss a lower path.", "Fixed settings of the search for hops, unless a run says otherwise: BFGS relaxes the defect's forms to 0.015 eV/Å or for 150 steps, whichever comes first. Each hop is first relaxed halfway along, in up to 5 of the roomiest ways past the atoms in between. Only hops that may bear on a barrier, and a few more, get a band, by one of those ways. Another way gets one only if its middle lies below that band's top, so a lower way can be missed. A band starts with 5 to 9 images between its ends, and has springs of 1 eV/Å² and the improved tangent. FIRE moves it to 0.3 eV/Å or for 25 steps, and then, with its top image climbing and looser limits for the others, to 0.04 eV/Å or for 80 steps. A band that passes a resting place is split there. A top image that hasn't settled is then moved on its own, by BFGS. A hop is given up if its ends relax to other places, if over 0.12 eV/Å is left on its top image, or if an atom jumps over 2.2 Å between images. In a larger cell BFGS relaxes each form and saddle to 0.01 eV/Å or for 110 steps, with a saddle kept from moving along its unstable mode, or along its band if none is found. It counts as lost there if its fastest atom's distance to one of its 4 nearest neighbours changes by over 0.3 Å. Any band still running 120 minutes into the search is stopped, and so is any relaxation at 180 minutes.", "Fixed settings of the denser bands in PET-OMat: up to 12 hops that still have no saddle, and may decide the easiest path or the barrier that was asked for, get such bands from two starts, and keep the lower. Those have 7 to 35 images between their ends, whatever number the run has set, and springs of 5 eV/Å². FIRE moves them whole for up to 250 steps, and only then do their top images climb, by BFGS. They are given up 220 minutes into the search, and in this potential the search's other two limits on time are 180 minutes longer than usual.", "Fixed settings of DFT's correction of a hop: it takes up to 10 quasi-Newton steps, which start from the potential's force constants and move no atom over 0.2 Å. They end once the next is predicted to change the energy by under 0.02 eV, or 0.06 after the last that is allowed, and that change is added. A saddle whose first forces reach 0.15 eV/Å (rms) is also tested by a step off it, if any step is left.", "The remaining notes are on the crystal's structure and ground state.", "r²SCAN can choose the wrong magnetic order, or give one to a crystal that really has none."], "caution": "Some of these results are doubtful; see the notes after them.", "values": {"barrier_in_all_three_directions_eV": 1.93, "hops_calculated_in_DFT": [{"between": "form C and form C", "length_Å": 4.26, "saddle_above_the_lowest_form_eV": 1.93}, {"between": "form C and form C", "length_Å": 2.88, "direction": "along c", "saddle_above_the_lowest_form_eV": 1.93}, {"between": "form C and form C", "length_Å": 4.38, "saddle_above_the_lowest_form_eV": 1.99}], "neighbours_of_the_moving_ion": {"at_the_limiting_saddle": "3 Mn at 1.97 to 2.27 Å and 2 Se at 2.59 to 2.73 Å", "nearest_other_atom_there": "Mn at 2.62 Å", "nearest_Mn_there_had_they_not_moved": "1.52 to 2.42 Å"}, "size_correction_in_the_barrier_eV": 0.03, "by_the_learned_potential_alone": {"barrier_in_all_three_directions_eV": 1.72, "energies_along_the_limiting_hop_without_size_correction_eV": [0.42, 0.43, 0.46, 0.55, 0.68, 0.88, 1.13, 1.38, 1.58, 1.69, 1.7, 1.66, 1.63, 1.64, 1.67, 1.69, 1.69, 1.69, 1.7, 1.69, 1.68, 1.66, 1.63, 1.63, 1.66, 1.69, 1.68, 1.58, 1.38, 1.13, 0.89, 0.69, 0.56, 0.47, 0.43, 0.43], "limiting_hop_bows_by_Å": 1.6}}, "structure": {"cell": {"a": 4.239, "c": 19.886}, "sites": [["Ba", "4e", 0, 0, 0.1715], ["Mn", "4c", 0, 0.5, 0], ["O", "2a", 0, 0, 0], ["Se", "4e", 0, 0, 0.4073], ["F", "4d", 0, 0.5, 0.25]], "relaxed_in": "r²SCAN", "starting_structure": "a calculated one from the Materials Project"}, "ground_state": {"method": "r²SCAN", "program": "dft", "energy_above_hull_meV_per_atom": 0, "magnetic_order": "antiferromagnetic"}, "notes_on_the_results": {"notes": ["As the potential relaxes it, without DFT, the interstitial can rest in several forms. Form A is at (0.50, 0.50, 0.20), with 5 Ba at 2.53 to 2.91 Å, 1 Se at 2.60 Å and 4 F at 2.56 Å. Form B, which is 0.33 eV higher, is at (0.00, 0.50, 0.38), with 1 Mn at 2.12 Å, 2 Ba at 2.45 Å and 2 Se at 2.65 Å. Form C, which is 0.53 eV higher, is at (0.37, 0.37, 0.43), with 2 Mn at 2.16 Å, 1 O at 2.39 Å and 1 Ba at 2.42 Å.", "The path also needs 3 other kinds of hop, with lower saddles, which this calculation left to the potential.", "In the potential, and before any correction for the cell's size, the limiting hop has a resting place on the way, 0.07 eV below the saddle.", "The supercell's net moment is 0.0 μB with the interstitial at rest, and 0.0 at the saddle. Each was started from one pattern of spins, and other states of the spins or orbitals, which weren't searched, could shift the barrier.", "On the potential's interstitial and saddle, r²SCAN found forces of 0.09 eV/Å (rms). Relaxing them in r²SCAN moved atoms by up to 0.30 Å. That took 1 step for the interstitial and 2 steps for the saddle.", "Of 29 candidate hops, the potential has a finished band for 23. The search dropped 6 of the 29 beforehand, for lying over about 5 eV halfway or for sliding to another resting place. With no correction for the cell's size, it has the limiting hop's top at 1.70 eV. The lowest hops that this calculation left to the potential are one from form A to form A, in which 2 atoms move together, by 2.32 and 2.31 Å, with its top at 0.39 eV; one from form A to form A, in which 2 atoms move together, by 2.34 and 2.31 Å, at 0.42 eV; one from form C to form C, of 1.10 Å along a, at 0.49 eV.", "The easiest path, which crosses the crystal in the ab plane, takes 0.39 eV, by a calculation that rests partly on structures which only the potential relaxed.", "To the potential this lattice is squeezed, with a mean pressure of 3.6 GPa, which can shift its own values. PET-OMat learned the oxides and fluorides of Mn with a Hubbard U. PET-OMat takes no spins as input, and learned mostly from parallel ones.", "In the supercell the potential has 0.42 eV for the saddle that limits its own easiest path, and on the same structures, with no atom moved, a second potential, MACE-MPA-0, has 0.31 eV.", "The remaining notes are on the crystal's structure and ground state.", "Without a U, the gap in r²SCAN of a compound with moments on an open d shell can be several times too narrow."]}, "run_times": {"this_property": ["The learned potential PET-OMat, relaxations and nudged elastic bands for an interstitial's hops, then single points of the smaller cell in MACE-MPA-0 (82 atoms, at least 23 paths, minima and saddles relaxed again with 325 atoms): 2.0 h on 16 vCPUs (AMD EPYC).", "The learned potential PET-OMat, finite-difference Hessian to precondition DFT's steps, 4 runs (82 atoms): 61 to 68 s each on 4 vCPUs (AMD EPYC), summing to 4.3 min.", "r²SCAN single point, 19 runs (82 atoms, 1 k-point, spin-polarised, charged cell): 21 to 33 s each on 16 vCPUs (AMD EPYC), summing to 8.4 min.", "Together these used 34 vCPU-hours."]}}